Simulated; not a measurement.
{"property": "binding of a point defect to a dislocation", "host": "GaSb", "host_structure": "zinc-blende", "dislocation": "30° Shockley partial", "burgers_vector": "1/6⟨112⟩, 2.50 Å long", "line": "⟨110⟩", "glide_plane": "{111}", "core": "Ga core", "form": "glide set, with its core atoms paired along the line", "defect": "interstitial H", "series": ["Interstitials at the 30° Shockley partial (Ga core) in GaSb, by defect", "Interstitial H at the dislocations of GaSb, by dislocation"], "definition": "The defect's energy in the perfect crystal less that at its best place found at the core, each over the same cell without it, so that a positive value means attraction. The defect is defined by the atoms added and removed, and may take any shape. The main value has the Fermi level at the middle of each method's own gap, and on each side the charge that HSE06 makes stable there, among those found. The cores' own bands keep their filling.", "cell": "A periodic cell of 576 atoms, 17.3 Å long along the line, has two straight dislocations of opposite sign, joined by a ribbon of intrinsic stacking fault. Each lies 21 Å from the nearest other, and the cell was strained to cancel its mean stress, except along the line. The two cores are chemically unlike, and can carry opposite charges, which shifts each one's electrostatic potential. One dislocation takes the defect.", "method": "Plane-wave PAW DFT in our DFT code, at 0 K, with no vibrations or spin–orbit coupling. Every run has a cutoff of 330 eV (the middle of its fade, and below the program's default for many elements), with our DFT code's larger frozen core for Sb, and Gaussian smearing of 0.01 eV. r²SCAN relaxed the structures, at its own lattice. The values in HSE06 and a dielectric-dependent r²SCAN hybrid (6.4% exact exchange, which is 1/ε∞ in r²SCAN) are single points on those. Each supercell's energy follows our DFT code's search for lower electronic states, magnetic ones included. The reference is a perfect supercell of 576 atoms with the same length along the line. Forces are under 0.02 eV/Å, at the k-point (¼, ¼, ¼). Charged cells have Kumagai and Oba's correction, with r²SCAN's static permittivity (a mean of 16.8), and the two cells are aligned by the potential at the atoms farthest from the cores. A charge counts only where our own test finds its carriers bound to the defect, and not spread through the cell or along a core. A carrier that only a hybrid's own relaxation would trap is missed.", "search": "At the core the learned potential PET-MAD made 96 relaxations, from unlike hollows and other places and from random leaps. At each charge of the main search another learned potential relaxed 76 starts. DFT relaxed 8 structures: the lowest of those, and at other charges its own lowest. The perfect crystal was searched likewise, with 7 in DFT.", "known_errors": "This kind of calculation missed its small check against measurements. In Si, r²SCAN binds neutral O 44% and neutral B 90% more strongly than measured, and neutral Au 53% more weakly, though measurements average over sites. A weaker check of sites, mostly against images of nitride alloys, passed with 9 of 10: in eight cases in GaN, AlN and diamond (four from one experiment) r²SCAN puts the solute on the observed side of the core, as its size alone would, and in GaN it picks the dislocation that gathers more Al, but not the one that gathers more Mg. Binding energies in other hosts, and the charge levels, are unchecked. In 15 repeats, a cell with 1.8 times the atoms changed r²SCAN's binding by 0.025 eV (3%) on average, and by up to 0.08 eV (20%) for a charged dopant in GaAs. In 5, a longer line changed it by 0.016 eV (1%) on average. In 29 random cases, two searches from different seeds, one twice as wide and neither with exchanges of atoms, gave main values within 0.05 eV in 25. For a vacancy and an interstitial in SiC they differed by 0.6 and 0.7 eV (19 and 66%). In 6 cases the energy at some charge differed by over 0.1 eV, so the other charges and the levels are less sure. On 67 bindings in 14 semiconductors, r²SCAN in VASP differed by 0.024 eV (2%) on average, and at most by 0.18 eV (43%), for Cu in InP. That leaves out five in which VASP ended in another spin state, and those in which it gave no value. In 58 tests of r²SCAN, PBEsol and RPBE on small cells, these settings gave forces within 0.5% of those at 600 eV with the default cores.", "doubts": ["A charged defect's binding here includes the electrostatic potential of a charged line, which depends on the distance to the other core, and in a real crystal on its screening.", "Some of these results are doubtful; see the notes after them."], "charge": {"at_the_core": 1, "in_the_perfect_crystal": 1}, "binding_energy_eV": {"r²SCAN": 1.31, "HSE06": 1.33, "dielectric-dependent r²SCAN hybrid": 1.35}, "agreement": "All find attraction. They span 0.04 eV, or 3% of their mean size.", "by_charge": {"+1": {"r²SCAN at the core": "2 Ga at 1.73 Å, 0.0 μB", "r²SCAN in the perfect crystal": "1 Sb + 1 Ga at 1.77–1.79 Å, 0.0 μB", "binding_eV": {"r²SCAN": 1.31, "HSE06": 1.33}}, "0": {"r²SCAN at the core": "leaves electrons in a band", "r²SCAN in the perfect crystal": "1 Ga + 1 Sb at 1.64–1.98 Å, 1.0 μB, and metastable, as freeing carriers to a band gains 0.15 eV"}, "−1": {"r²SCAN at the core": "1 Ga at 1.60 Å, 0.0 μB, but not stable while the clean core is neutral, so the core itself may hold these carriers", "r²SCAN in the perfect crystal": "1 Ga at 1.61 Å, 0.0 μB"}}, "charge_levels": {"about": "Transitions between the charges that count, in eV above the perfect crystal's valence edge, so with no shallow, hydrogen-like ones. HSE06 has only the charges that r²SCAN makes stable in or near its gap, at the core or in the crystal. The core's are given only within the window in which the clean core stays neutral, as judged by the clean array's bands and by opening a bond to trap two carriers.", "r²SCAN": {"crystal's_gap": 0.42, "in_the_perfect_crystal": {"+1/−1": 0.31}, "window": [0.09, 0.36], "at_the_core": "none found", "binding_eV_with_the_Fermi_level_at_the_window's_ends": [1.31, 1.2]}, "HSE06": {"crystal's_gap": 0.78, "in_the_perfect_crystal": {"+1/−1": 0.49}, "window": [0.1, 0.69], "at_the_core": "none found", "binding_eV_with_the_Fermi_level_at_the_window's_ends": [1.33, 0.93]}}, "by_place": {"about": "r²SCAN's binding at each unlike place that it relaxed, with the charge +1 there and in the perfect crystal.", "columns": ["x from the core's middle (Å)", "y", "the clean site's volume (% over the crystal's)", "nearest atoms", "binding (eV)"], "rows": [[0.1, 0.6, -1.3, "2 Ga at 1.73 Å", 1.31], [-0.7, 0.0, 1.7, "1 Sb + 1 Ga at 1.76–2.00 Å", 0.45], [-1.0, -3.5, 3.8, "1 Sb + 1 Ga at 1.79–1.97 Å", 0.35], [-1.0, -3.5, 3.6, "1 Sb + 1 Ga at 1.80–1.91 Å", 0.34]]}, "structures_in_r²SCAN": {"about": "Of the main states. Atoms are given in Å from the guest, with z along the line, and at the core y normal to {111}. The crystal's nearest neighbours are 2.66 Å apart. An interstitial's clean site is the six nearest atoms of the clean cell. A Löwdin charge depends on its basis, and suits only a comparison of the two places.", "clean_core": {"period_ang": 8.67, "in_8.67_ang_of_line": {"rings_of_3_4_5_or_7_atoms": {"5": 3}, "atoms_without_their_four_usual_neighbours": {"Ga bonded to 1 Ga and 3 Sb": 2}}, "shortest_and_longest_bonds_ang": {"Ga–Sb": [2.61, 2.76], "Ga–Ga": [2.51, 2.51]}, "least_and_greatest_bond_angle_deg": [87, 130]}, "at_the_core": {"ang_from_the_core's_middle": 0.6, "side": "the extra half-plane's (compressed)", "clean_site's_Voronoi_volume_percent_over_the_crystal's": -1.3, "electron's_potential_energy_at_the_clean_site_over_the_far_atoms'_eV": 0.35, "nearest_atoms": "2 Ga at 1.73 Å", "host_atoms_that_moved_over_0.3_bonds": 0, "Lowdin_charge_e": -0.12, "moment_added_to_the_cell_muB": 0.0, "charge_correction_eV": 0.04, "atoms": ["H 0.00 0.00 0.00", "Ga 0.05 -0.01 1.73", "Ga -0.06 0.00 -1.73", "Sb 2.36 -1.20 1.78", "Sb -2.36 -1.19 -1.80", "Sb -0.01 2.58 -2.12", "Sb 0.03 2.56 2.20", "Sb -2.19 -1.14 2.54", "Sb 2.17 -1.15 -2.55", "Ga 3.55 -0.28 -0.41", "Ga -3.56 -0.28 0.38", "Ga -1.24 3.44 0.07", "Sb -3.66 2.39 0.24", "Sb 3.69 2.40 -0.18", "Ga 1.96 -3.83 1.33", "Ga -1.98 -3.81 -1.38", "Ga 2.52 3.37 2.02", "Sb -0.61 -4.61 0.86", "Ga 2.50 3.36 -2.31"]}, "in_the_perfect_crystal": {"nearest_atoms": "1 Sb + 1 Ga at 1.77–1.79 Å", "host_atoms_that_moved_over_0.3_bonds": 0, "Lowdin_charge_e": -0.09, "moment_added_to_the_cell_muB": 0.0, "charge_correction_eV": 0.04, "atoms": ["H 0.00 0.00 0.00", "Sb -1.67 -0.59 0.00", "Ga 1.69 0.60 0.00", "Sb 2.55 -0.47 -2.23", "Sb 1.26 3.18 0.00", "Sb 2.55 -0.47 2.23", "Ga -2.61 0.47 -2.26", "Ga -2.61 0.47 2.27", "Ga -1.30 -3.23 0.00", "Ga 1.23 0.46 -4.36", "Ga 1.23 0.46 4.36", "Ga -0.02 3.99 -2.20", "Ga 2.50 -3.13 -2.16", "Ga 2.50 -3.13 2.16", "Ga -0.02 3.99 2.20", "Sb -1.27 -0.46 -4.35", "Sb -1.27 -0.46 4.35", "Sb -2.53 3.11 -2.17", "Sb -2.53 3.11 2.17", "Sb -0.02 -4.00 -2.18", "Sb -0.02 -4.00 2.19"]}}, "notes_on_the_results": {"doubts": ["Our DFT code warned of gap_may_close in HSE06 and the dielectric-dependent r²SCAN hybrid."]}, "run_times": ["r²SCAN relaxation of the host alone in the dipole's cell, with a search for lower electronic states, in our DFT code (576 atoms): 65 s on one H100.", "a search of a defect's sites and shapes, with the learned potential PET-MAD, 2 runs (576 atoms): 238 to 334 s each on 16 vCPUs (AMD EPYC).", "r²SCAN relaxation of the defect in the dipole's cell, with a search for lower electronic states, in our DFT code, 8 runs (577 atoms): 63 to 194 s each on one H100.", "relaxations with a learned potential, and not DFT, 9 runs (577 atoms): 13 to 19 s each on one shared H100.", "r²SCAN relaxation of the host after the guest has left, in the dipole's cell, with a search for lower electronic states, in our DFT code (576 atoms): 74 s on one H100.", "HSE06 single point of the defect in the dipole's cell, with a search for lower electronic states, in our DFT code, 2 runs (577 atoms): 143 to 145 s each on one H100.", "HSE06 single point of the host alone in the dipole's cell, with a search for lower electronic states, in our DFT code (576 atoms): 136 s on one H100.", "r²SCAN relaxation of carriers that the clean core traps, in the dipole's cell, with a search for lower electronic states, in our DFT code, 2 runs (576 atoms): 66 to 72 s each on one H100.", "HSE06 single point of carriers that the clean core traps, in the dipole's cell, with a search for lower electronic states, in our DFT code (576 atoms): 133 s on one H100.", "dielectric-dependent r²SCAN hybrid single point of the defect in the dipole's cell, with a search for lower electronic states, in our DFT code (577 atoms): 180 s on one H100.", "dielectric-dependent r²SCAN hybrid single point of the host alone in the dipole's cell, with a search for lower electronic states, in our DFT code (576 atoms): 178 s on one H100.", "r²SCAN relaxation of the host alone in the perfect supercell, with a search for lower electronic states, in our DFT code (576 atoms): 57 s on one H100.", "r²SCAN relaxation of the defect in the perfect supercell, with a search for lower electronic states, in our DFT code, 7 runs (577 atoms): 61 to 127 s each on one H100.", "HSE06 single point of the defect in the perfect supercell, with a search for lower electronic states, in our DFT code, 2 runs (577 atoms): 146 to 147 s each on one H100.", "HSE06 single point of the host alone in the perfect supercell, with a search for lower electronic states, in our DFT code (576 atoms): 136 s on one H100.", "dielectric-dependent r²SCAN hybrid single point of the defect in the perfect supercell, with a search for lower electronic states, in our DFT code (577 atoms): 183 s on one H100.", "dielectric-dependent r²SCAN hybrid single point of the host alone in the perfect supercell, with a search for lower electronic states, in our DFT code (576 atoms): 161 s on one H100."]}